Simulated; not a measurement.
{"formula": "ScNiGe", "space_group": "Pnma", "property": "vacancy", "of": {"defect": "Ni vacancy", "charge": 0}, "method": {"name": "r²SCAN supercell, relaxed in a fixed cell", "program": "dft", "known_error": "In 25 pure metals the vacancy's energy was 0.3 eV from the measured one on average and up to 1.1 eV off; no alloy or metallic compound was checked, and of magnetic compounds only two oxides, whose O vacancies were 0.3 and 0.9 eV too high."}, "notes": ["It is in a supercell of 48 atoms that repeats every 9.6 Å.", "In the compound the chemical potential of Ni is at most its element's, and wherever it is lower, the vacancy costs less by as much."], "caution": "The crystal's structure or ground state is in some doubt; see the notes after the results.", "structure": {"cell": {"a": 6.464, "b": 4.064, "c": 7.034}, "sites": [["Sc", "4c", 0.0063, 0.25, 0.2078], ["Ni", "4c", 0.3126, 0.25, 0.9207], ["Ge", "4c", 0.2044, 0.25, 0.5927]], "relaxed_in": "r²SCAN", "starting_structure": "a calculated one from the Materials Project"}, "values": {"formation_energy_with_its_atom_put_in_its_element_eV": 1.5, "the_same_with_no_atom_moved_eV": 1.59, "element_as": "ferromagnetic fcc Ni (space group Fm-3m)", "change_of_net_moment_muB": 0.0}, "ground_state": {"method": "r²SCAN", "program": "dft", "energy_above_hull_meV_per_atom": 0, "magnetic_order": "none"}, "notes_on_the_results": {"notes": ["Relaxing moves the nearest atoms: 4 Ge by between 0.03 Å inwards and 0.13 Å outwards; 3 Sc by 0.04 Å inwards on average.", "A learned potential (PET-OMat) gave DFT its first guess, and found no other low minimum by pushing the atoms around this vacancy.", "The remaining notes are on the crystal's structure and ground state.", "Learned potentials relaxed some other structures of this formula and put them higher, and DFT didn't calculate them, so one may still be lower."]}, "run_times": {"this_property": ["The learned potential PET-OMat, relaxations of a supercell with a vacancy (47 atoms, 1 defect position): 24 s on 16 vCPUs (Intel Xeon).", "r²SCAN relaxation in a fixed cell, 2 runs (3×3×3 k-mesh, 4 steps): 24 s (47 atoms) and 28 s (48 atoms) on 16 vCPUs (AMD EPYC).", "r²SCAN single point, 3 runs (47 atoms): from 49 s (3×3×3 k-mesh, spin-polarised) to 94 s (6×6×6 k-mesh) on 16 vCPUs, summing to 3.8 min.", "r²SCAN single point, 3 runs: from 38 s (12 atoms, 864 k-points) to 2.8 min (47 atoms, 3×3×3 k-mesh) on 4 vCPUs, summing to 4.1 min.", "Together these used 97 vCPU-minutes.", "Its runs, timed or not, include those on the perfect crystal, but not any shared ones behind its element's energy."]}}